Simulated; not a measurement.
{"film": "amorphous In–Ga oxide (In:Ga = 3:1)", "defect": "one H in an oxygen vacancy", "method": "Plane-wave PAW DFT in VASP 6.6.1, with the potentials In_d, Ga_d_GW, Zn, O and H, at 450 eV, in a periodic amorphous cell of about 72 metal atoms, made self-consistent at the one k-point (¼, ¼, ¼). Each run begins with a rough one in PBEsol, which in a charged cell gives a BRMIX warning, as it starts from neutral atoms. Every run is a single point at a structure that r²SCAN relaxed in our DFT code, in a cell that a learned potential had quenched. A defect's structure is a minimum from a search about one site. It needn't be the lowest there, nor its charge the stable one. The cell has one defect for about 100 O, and a uniform background cancels any charge. Its O are matched to the perfect film's by the least movement, which also names any vacant site, and a distance from the defect is from the nearest of that site and its H. r²SCAN and LAK are meta-GGAs, and HSE06 is a screened hybrid. A quadrupole coupling, as NMR sees it, is C_Q = eQV_zz/h, where V_zz is the largest principal value in size of the electric field gradient at the nucleus, with the atoms at rest and no spin. η is that tensor's asymmetry, from 0 to 1, and near 1 the sign of C_Q means little. Q is 2.85783 for ²H, −25.58 for ¹⁷O, 772 for ¹¹⁵In, 107 for ⁷¹Ga and 122 for ⁶⁷Zn, in mb (Pyykkö, Mol. Phys. 116, 1328, 2018), the last good to 8%. The cores are frozen, so their polarisation is left out. The atoms described are any H, any hydroxyl's O, the nearest metal to any H on metal and, where electrons are trapped, the nearby metal or pair of metals whose spheres gain most s electrons in r²SCAN. Beside an H, those must also match the metals that hold the electrons in our DFT code. If that leaves no O or no metal, the most changed one is added, which is that within 4 Å whose 1s level the defect moves most, up or down. In, Ga and Zn count as bonded to O within 2.65, 2.35 and 2.5 Å, and to H within 2.45, 2.2 and 2.25, and H to O within 1.3.", "film's_making": "The film is modelled by 8 cubic, periodic and stoichiometric cells of 180 atoms, with no surface and no hydrogen of their own. A learned potential cooled each from a melt, at 10 K/ps from 1,900 to 700 K, at no pressure. r²SCAN relaxed the cells to zero pressure, though a cube keeps a shear stress of about 1 GPa, and aged them: it put a vacancy (neutral, and +2) or a proton at each O, or a hydride beside each metal atom, relaxed, undid that and relaxed again, and kept any form that was over 0.04 eV lower with no O–O or metal–metal bond. A wider search can still find lower ones. A sputtered or ALD film isn't made so, and its structure may differ.", "known_errors": "Against PySCF's r²SCAN with all electrons in 11 small molecules, the gradients at In, Ga and Zn were on average 10 to 12% too small with the usual potentials, and 2 to 4% with semicore ones, which free the next s and p shells. With either they were about 4% too small at O, and 3% too large at H. In four cells of amorphous InGaZnO₄, semicore potentials raised In's by 10%, Ga's by 9% and Zn's by 4%. No value here is corrected for that. In five defects' cells with the usual potentials, a cutoff of 600 eV or four k-points moved an element's in r²SCAN by under 1% on average. No larger cell was tried, and no second code has repeated a film.", "lab_check": "Against seven measured couplings of Zn, Ga and O in crystalline oxides and hydroxides, r²SCAN's median miss was 20%, which misses our bar of 15%, LAK's 20% and HSE06's 18%. r²SCAN's were 20 to 26% too small at three Ga, 43% at the one Zn, and up to 17% too large at three O. With semicore potentials, which we tried afterwards, its median miss was 18%. We found none at In or H, or in a film.", "series": "Quadrupole couplings: single H atoms in oxygen vacancies in amorphous In–Ga oxide (In:Ga = 3:1)", "cell": {"name": "cell 2, site 136", "atoms_with_no_defect": "In54 Ga18 O108", "side_Å": 13.36, "film's_density_g/cm³": 6.51}, "charge": "+1", "hydrogen_is": "H on metal", "metals_about_the_vacant_site_in_the_perfect_film": "In3Ga", "atoms_within_4_Å_of_the_defect_or_described_below,_by_their_numbers_in_this_cell,_xyz_in_Å": "the vacant site: 0.05 -0.13 -0.38; H 179: 0.00 0.00 0.00; In 51: 1.27 0.08 1.50; In 12: -0.32 -2.03 -0.01; In 9: -1.90 0.84 -0.85; O 114: 1.05 -1.64 -1.91; O 77: -2.28 -1.30 -0.81; O 166: -1.80 1.68 1.10; O 140: 1.67 -2.07 0.73; O 117: -0.96 0.56 -2.92; Ga 63: 0.73 -0.34 -3.15; O 129: -0.39 0.06 2.89; O 107: 1.76 1.08 -2.41; O 80: 0.79 2.26 1.74; O 136: -1.56 -2.25 1.71; O 155: -1.15 2.92 -1.12; O 172: 3.21 0.38 0.82; Ga 58: -2.31 0.61 2.58; Ga 67: -0.88 3.31 0.86; O 108: -0.83 -3.59 -1.23; In 40: 0.11 2.55 -2.94; In 46: 3.04 -2.21 -1.15; In 41: 3.46 1.32 -1.03", "nuclei": [{"nucleus": "²H of atom 179", "is": "an H on metal", "neighbours_(and_how_many_O_each_metal_has)": "In at 1.96 Å (5 O), In at 2.05 Å (5 O), In at 2.25 Å (5 O); nearest O at 2.69 and 2.73 Å", "C_Q_MHz": {"r²SCAN": -0.031, "LAK": -0.032, "HSE06": -0.032}, "η": {"r²SCAN": 0.79, "LAK": 0.79, "HSE06": 0.79}}, {"nucleus": "¹⁷O of atom 140", "is": "the most changed O within 4 Å", "neighbours_(and_how_many_O_each_metal_has)": "In at 2.12 Å (5 O), In at 2.15 Å (6 O), In at 2.31 Å (5 O), In at 2.33 Å (5 O)", "from_the_defect_Å": 2.76, "in_the_perfect_film": "In at 2.06 Å (5 O), In at 2.10 Å (6 O), In at 2.14 Å (6 O)", "moved_from_there_Å": 0.41, "in_the_perfect_film_in_r²SCAN": {"C_Q_MHz": -3.02, "η": 0.61}, "C_Q_MHz": {"r²SCAN": 2.64, "LAK": 2.47, "HSE06": 2.81}, "η": {"r²SCAN": 0.63, "LAK": 0.71, "HSE06": 0.58}}, {"nucleus": "¹¹⁵In of atom 51", "is": "the nearest metal to an H on metal", "neighbours": "O at 2.08, 2.16, 2.22, 2.24 and 2.31 Å; H at 1.96 Å; nearest metal In at 3.04 Å", "from_the_defect_Å": 1.96, "in_the_perfect_film": "O at 2.11, 2.13, 2.14, 2.20, 2.27 and 2.27 Å; nearest metal In at 3.11 Å", "moved_from_there_Å": 0.1, "in_the_perfect_film_in_r²SCAN": {"C_Q_MHz": 214, "η": 0.39}, "C_Q_MHz": {"r²SCAN": -201, "LAK": -200, "HSE06": -214}, "η": {"r²SCAN": 0.31, "LAK": 0.32, "HSE06": 0.3}}], "other_atoms_within_4_Å": {"columns": "the atom (and its neighbours), its distance from the defect in Å, C_Q in MHz in the perfect film in r²SCAN, the same here in r²SCAN, LAK and HSE06, and η here in r²SCAN", "rows": ["In 12 (5 O and 1 H, was 5 O) 1.97 217 200 197 210 0.74", "In 9 (5 O and 1 H, was 6 O) 2.23 204 -124 -122 -131 0.87", "O 114 (In3Ga) 2.37 -3.03 -2.25 -2.16 -2.34 0.40", "O 77 (In4) 2.64 2.44 -2.54 -2.46 -2.65 0.58", "O 166 (InGa2) 2.69 6.43 6.44 6.07 6.64 0.24", "O 117 (In3Ga) 2.82 -2.01 2.87 2.74 2.98 0.47", "Ga 63 (4 O) 2.86 16.0 13.2 13.3 13.6 0.11", "O 129 (In3Ga) 2.91 2.73 2.57 2.45 2.73 0.73", "O 107 (In3Ga) 2.91 -2.55 2.86 2.80 2.92 0.98", "O 80 (In3Ga, was In3) 2.96 2.26 -1.21 -1.21 -1.15 0.71", "O 136 (In4) 3.23 1.71 -1.69 1.65 -1.74 0.99", "O 155 (In3Ga) 3.33 2.34 1.69 1.68 1.73 0.94", "O 172 (In3) 3.34 5.56 5.82 5.44 6.10 0.33", "Ga 58 (5 O) 3.52 12.2 16.4 16.7 16.9 0.35", "Ga 67 (5 O, was 4 O) 3.53 29.9 -31.3 -31.7 -32.5 0.35", "O 108 (In4) 3.67 1.94 -1.69 -1.52 -1.83 0.93", "In 40 (6 O) 3.71 113 97 95 103 0.50", "In 46 (5 O) 3.73 454 324 320 340 0.18", "In 41 (5 O) 3.76 354 345 340 364 0.29"]}, "run_times": ["r²SCAN ground state, with core levels and field gradients, in VASP, 2 runs (180 atoms): 739 to 957 s each on 16 vCPUs (AMD EPYC).", "LAK ground state, with core levels and field gradients, in VASP (180 atoms): 771 s on 16 vCPUs (Intel Xeon).", "HSE06 ground state, with core levels and field gradients, in VASP (180 atoms): 3,266 s on 16 vCPUs (AMD EPYC)."]}